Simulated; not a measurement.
{"formula": "LaIrPtGa5", "space_group": "Imm2", "property": "electric field gradients and quadrupole couplings", "method": {"name": "r²SCAN", "program": "dft", "known_error": "These runs use's own PAW data, which differ from the ground state's."}, "notes": ["The gradients are for atoms at rest. Vzz is the tensor's principal value of largest size. A coupling is the size of eQVzz/h, for the isotope's tabulated quadrupole moment Q (Stone, IAEA, INDC(NDS)-0833, 2021). A site's number counts its element's sites in the structure's order.", "Spin–orbit coupling is left out, which can move the gradients at and beside Ir and Pt. In our tests it moved some heavy elements' by next to nothing, and Bi's in Bi₂Se₃ by over half.", "We haven't compared a gradient at Pt with measurement, so the known error doesn't cover it."], "caution": "Some of these results are doubtful; see the notes after them.", "structure": {"cell": {"a": 4.126, "b": 7.183, "c": 10.015}, "sites": [["La", "2a", 0, 0, 0], ["Ir", "2b", 0, 0.5, 0.2344], ["Pt", "2b", 0, 0.5, 0.7584], ["Ga", "2b", 0, 0.5, 0.9972], ["Ga", "4d", 0, 0.1891, 0.6504], ["Ga", "4d", 0, 0.196, 0.3514]], "relaxed_in": "r²SCAN", "starting_structure": "a calculated one from the Open Quantum Materials Database"}, "values": {"sites": {"La": {"Vzz_1e21_V_per_m2": 15.1, "asymmetry": 0.2, "isotope": "139La", "quadrupole_coupling_size_MHz": 75.3, "highest_NQR_line_MHz": 16.1}, "Ir": {"Vzz_1e21_V_per_m2": 3.41, "asymmetry": 0.94, "Vzz_axis": "along a", "isotope": "191Ir", "quadrupole_coupling_size_MHz": 67.3, "highest_NQR_line_MHz": 38.3}, "Pt": {"Vzz_1e21_V_per_m2": -5.78, "asymmetry": 0.08}, "Ga1": {"Vzz_1e21_V_per_m2": -16.8, "asymmetry": 0.15, "isotope": "69Ga", "quadrupole_coupling_size_MHz": 69.4, "highest_NQR_line_MHz": 34.8}, "Ga2": {"Vzz_1e21_V_per_m2": 6.01, "asymmetry": 0.58, "isotope": "69Ga", "quadrupole_coupling_size_MHz": 24.9, "highest_NQR_line_MHz": 13.1}, "Ga3": {"Vzz_1e21_V_per_m2": -6.14, "asymmetry": 0.22, "isotope": "69Ga", "quadrupole_coupling_size_MHz": 25.4, "highest_NQR_line_MHz": 12.8}}}, "ground_state": {"method": "r²SCAN", "program": "dft", "energy_above_hull_meV_per_atom": 51, "magnetic_order": "none"}, "notes_on_the_results": {"notes": ["At Ir, a coarser mesh of k-points changes the gradient by 6%.", "By Löwdin's projections in the DFT code, Ir's d orbitals hold 8.14 electrons, and dxy + dx²−y² − (dxz + dyz)/2 − dz² is −0.06, with z along the axis of Vzz. These counts move charge from anions to cations, so they compare only between sites with like neighbours, and to about 0.03 electron. A positive imbalance makes Vzz more positive, but uneven p orbitals, which aren't counted, often outweigh it.", "The gradient at Pt is what is left of large parts that cancel.", "The gradient at Ir is less sure than the known error says.", "At La, Pt, Ga1, Ga2 and Ga3, a coarser mesh of k-points may change the gradient by up to a quarter, or by 0.04 × 10²¹ V/m² where it is small.", "Where the asymmetry is near 1, Vzz's sign and axis say little."]}, "run_times": {"this_property": ["r²SCAN single point with electric field gradients (8 atoms, 2,560 k-points): 2.2 min on 4 vCPUs (Intel Xeon).", "r²SCAN single point with electric field gradients on a coarser k-mesh as a check (8 atoms, 1,536 k-points): 65 s on 4 vCPUs (Intel Xeon).", "r²SCAN single point (8 atoms, 576 k-points): 66 s on 4 vCPUs (Intel Xeon).", "Together these used 18 vCPU-minutes."]}}